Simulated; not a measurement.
{"formula": "La2Pt4Ge3P", "space_group": "Pm", "property": "optical response and colour of a metal", "method": {"name": "r²SCAN", "program": "dft", "known_error": "In our tests on 21 metals, its reflectance near 633 nm missed the measured one by 4 percentage points in the median, but by 19 to 28 in copper, TiN and AuAl₂, and in an earlier test by 38 in VN."}, "notes": ["The spectrum is that of independent particles, without local fields or spin–orbit coupling. The free electrons' damping isn't calculated, but taken as 0.1 eV. The transitions between bands are smeared by 0.1 eV, and their lifetimes, which would smooth peaks and dips, are left out.", "A reflectance is a flat surface's at normal incidence, and the colour is that of its mirror reflection in daylight. They and ε are means over polarisations. The film is free-standing and has that mean ε, and the sunlight is AM1.5G. The sphere is far smaller than the wavelength, and a value for a range is a mean over photon energy. The dip is the lowest clear local minimum from 390 to 750 nm, and its place is only rough.", "r²SCAN misplaces the f levels of La, so the transitions from or to them are unreliable.", "The lowest plasmon is taken as the first energy at which ε₁ rises through zero with an ε₂ under 2, or under 5 if that zero is sharp. The strongest peak of energy loss can lie far higher. Over 8 eV ε₁ often grazes zero, so the plasmon can be many eV wide, and another zero could have counted. Its energy hasn't been tested against measurement."], "structure": {"cell": {"a": 4.397, "b": 4.379, "c": 9.904, "beta": 90.33}, "sites": [["La", "1a", 0, 0, 0], ["La", "1b", 0.4976, 0.5, 0.5006], ["Pt", "1a", 0.5233, 0, 0.7607], ["Pt", "1a", 0.9999, 0, 0.3725], ["Pt", "1b", 0.4952, 0.5, 0.119], ["Pt", "1b", 0.9598, 0.5, 0.7563], ["Ge", "1a", 0.0147, 0, 0.6231], ["Ge", "1a", 0.4993, 0, 0.2482], ["Ge", "1b", 0.9955, 0.5, 0.2479], ["P", "1b", 0.4718, 0.5, 0.8761]], "relaxed_in": "r²SCAN", "starting_structure": "a calculated one, made by putting other elements into a structure from the Materials Project or the Crystallography Open Database and relaxing it with the learned potential PET-OMat"}, "values": {"unscreened_plasma_energy_of_free_electrons_eV": 4.47, "least_unscreened_plasma_energy_over_polarisations_eV": 3.29, "polarisation_of_plasmon_and_onset": "in the direction in which the crystal conducts best", "lowest_plasmon_eV": 15.22, "interband_onset_eV": null, "reflectance_percent": {"450 nm": 44, "550 nm": 39, "633 nm": 48, "650 nm": 50}, "permittivity_at_633_nm": {"ε1": -1.5, "ε2": 12}, "dip_in_reflectance": {"wavelength_nm": 550, "reflectance_percent": 39}, "interband_ε2": {"0.5 eV": 59, "0.75 eV": 39, "1 eV": 22, "1.25 eV": 20, "1.5 eV": 18, "2 eV": 11, "3 eV": 10, "5 eV": 8.1}, "plasmonic_quality_−ε1/ε2_at_633_nm": 0.13, "colour_CIELAB": {"L*": 70, "a*": 6, "b*": -3, "C*": 7}, "sunlight_absorbed_by_an_opaque_piece_percent": 45, "daylight_through_a_10_nm_film_percent": 38, "width_of_hyperbolic_range_eV": 0.0, "absorption_of_a_small_sphere_in_water_um2_per_um3": {"400 to 700 nm": 19, "700 to 1350 nm": 7.4}, "mean_interband_ε2_from_800_to_2500_nm": 29}, "ground_state": {"method": "r²SCAN", "program": "dft", "energy_above_hull_meV_per_atom": 31, "magnetic_order": "none"}, "notes_on_the_results": {"notes": ["The free electrons' plasma energy is 4.47 eV (5.0 along b, 4.9 along a and 3.3 along c). The plasmon is given for light polarised in the direction in which the crystal conducts best. That polarisation's ε₁ first rises through zero at 2.05 eV, but with an ε₂ of 11 that is too damped to count as a plasmon. The lowest zero that is sharp, or has little loss, is the plasmon at 15.22 eV.", "Up to 8 eV, the mean ε₂ of the transitions between bands has a local peak of 14 at 2.6 eV. For light polarised in the direction in which the crystal conducts best, the ε₂ of the transitions between bands is already over 1 at 0.3 eV, the lowest energy that is looked at, so no onset is given. A clear window, in which it stays under 1 just above the plasmon, is looked for only where the plasmon lies under 5 eV.", "At 633 nm, depending on the polarisation, the reflectance runs from 47 to 50%, a contrast of 3 points.", "Between 0.5 and 5 eV, a small sphere of it in water absorbs with its most prominent peak at 2.08 eV, where its cross-section for each volume is 20 μm² per μm³ and ε is −0.84 + 8.6i for the polarisation that absorbs most. By 5 eV that cross-section has risen further, to 48. The sphere's plasmon needs ε₁ near −3.5 and a small ε₂.", "From 5.52 eV to 7.04 eV, ε₁ is negative for one polarisation and positive for another, and that is the widest of several such stretches. But to count as hyperbolic it has to be larger in size than ε₂ in both, and no such range is 0.05 eV wide. Within that stretch it comes nearest at 6.55 eV, where ε is −0.35 + 7.4i at 3° from c and 0.40 + 8.5i nearly perpendicular to the bc plane."]}, "run_times": {"this_property": ["r²SCAN single point with independent-particle optics (10 atoms, 294 k-points, 147-point k-mesh for the optics, 173 bands, k·p interpolation between the k-points): 3.4 min on 4 vCPUs (AMD EPYC)."]}}